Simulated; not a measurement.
{"formula": "ZnCoFe4O8", "space_group": "R3m", "property": "band gap", "method": {"name": "HSE06, without phonons or spin–orbit coupling", "program": "dft", "known_error": "In our tests on 44 magnetic insulators of 3d metals, HSE06 missed the measured gap, mostly an edge of absorption, by 0.7 eV on average, and was usually too wide."}, "notes": ["The least direct gap is taken within one spin.", "Coordinates of k are in the reciprocal axes of the conventional cell.", "The remaining notes are on the crystal's structure and ground state.", "r²SCAN+U can choose the wrong magnetic order, or give one to a crystal that really has none."], "caution": "The crystal's structure or ground state is in some doubt; see the notes after the results.", "values": {"band_gap_eV": 2.09, "gap_type": "between opposite spins", "valence_top_at": "zone-boundary point k = (0, 0.5, 1)", "conduction_bottom_at": "Γ", "least_direct_gap_eV": 2.59, "least_direct_gap_at": "zone-boundary point k = (0, 0.5, 1)", "sizes_of_the_largest_moments_within_atomic_spheres_μB": {"Fe": 4.0, "Co": 2.44, "O": 0.29}}, "measured": ["Measured on ZnFe4CoO8 (alloy, Fd-3m): band gap 1.31 eV (diffuse reflectance)."], "structure": {"cell": {"a": 5.962, "c": 14.606}, "sites": [["Zn", "3a", 0, 0, 0], ["Co", "3a", 0, 0, 0.3766], ["Fe", "3a", 0, 0, 0.6218], ["Fe", "9b", 0.169, 0.831, 0.8318], ["O", "3a", 0, 0, 0.2413], ["O", "3a", 0, 0, 0.754], ["O", "9b", 0.1558, 0.8442, 0.0896], ["O", "9b", 0.1733, 0.8267, 0.5772]], "relaxed_in": "r²SCAN+U (U = 2.3 eV on Co and 2.5 eV on Fe)", "starting_structure": "a calculated one from the Materials Project"}, "ground_state": {"method": "r²SCAN+U", "program": "dft", "energy_above_hull_meV_per_atom": 24, "band_gap_eV": 1.3, "magnetic_order": "ferrimagnetic"}, "notes_on_the_results": {"notes": ["The valence top is in the majority spin, and the conduction bottom in the other.", "The remaining notes are on the crystal's structure and ground state.", "Another structure of this formula, one from the Materials Project in space group F-43m, lies 18 meV per atom below the crystal."]}, "run_times": {"this_property": ["HSE06 single point (14 atoms, 4×4×4 k-mesh, spin-polarised): 34 s on 16 vCPUs (AMD EPYC)."]}}